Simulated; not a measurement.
{"formula": "HfMn6Ge6", "space_group": "P6/mmm", "property": "dilute substitutional solute", "of": {"solute": "Ta"}, "method": {"name": "r²SCAN supercell, relaxed in a fixed cell and corrected for its strain", "program": "dft", "known_error": "In pure non-magnetic metals, plain r²SCAN missed 22 measured heats of solution by 0.13 eV on average and up to 0.5, 32 changes of volume by 0.6 Å³ and up to 3.8, with transition metals' the worst, and 18 bindings with a vacancy by 0.07 eV and up to 0.2, and all three heats at saturation were 0.3 to 0.7 eV too high; no compound was checked; no magnet was checked in this functional."}, "notes": ["One atom of Ta took the place of one of Hf or Mn or Ge in an antiferromagnetic supercell of 104 atoms that repeats every 10.2 Å, and the atoms were relaxed in the fixed cell. Each of five unlike sites was calculated.", "An element's sites are numbered in the order in which the structure lists them.", "The values leave out spin–orbit coupling.", "The remaining notes are on the crystal's structure and ground state.", "r²SCAN can give a metal moments that are too large, or that the real one lacks, and can choose the wrong order."], "structure": {"cell": {"a": 5.092, "c": 8.13}, "sites": [["Hf", "1a", 0, 0, 0], ["Mn", "6i", 0.5, 0, 0.2492], ["Ge", "2c", "1/3", "2/3", 0], ["Ge", "2d", "1/3", "2/3", 0.5], ["Ge", "2e", 0, 0, 0.3387]], "relaxed_in": "r²SCAN", "starting_structure": "a calculated one from the Materials Project"}, "values": {"replaces": "Hf", "heat_of_solution_from_its_element_eV": -0.14, "chemical_potential_of_the_replaced_atom_for_that_heat_from_its_element_eV": -1.59, "heat_of_solution_at_saturation_eV": 0.57, "change_of_volume_Å3_per_solute_atom": -2.1}, "ground_state": {"method": "r²SCAN", "program": "dft", "energy_above_hull_meV_per_atom": 6, "magnetic_order": "antiferromagnetic"}, "notes_on_the_results": {"notes": ["Its heat of solution on Hf is −0.14 eV, counted from bcc Ta (space group Im-3m), so dissolving it gives off heat. That is for the growth of the host that favours the solute most, with a chemical potential, counted from the element at 0 K, of −1.59 eV for Hf, in equilibrium with elemental Ge, solid Mn₅Ge₃ from the Materials Project and solid HfMnGe from the Materials Project. The heat would be 0.29 eV on Mn, 0.93 eV on Ge3, 1.12 eV on Ge2 and 1.86 eV on Ge1, in the growth that favours each. At saturation the heat on Hf is 0.57 eV, with chemical potentials, counted from the elements at 0 K, of −0.71 eV for Ta and −1.59 eV for Hf, in equilibrium with elemental Ge, solid Mn₅Ge₃ from the Materials Project, solid HfMnGe from the Materials Project and solid Hf₂Ta₃Ge₄ from Alexandria. That heat depends on how stable solid Hf₂Ta₃Ge₄ really is, for which only a predicted structure was used. The higher the heat at saturation, the less dissolves.", "With the Ta on Hf, relaxing moves the nearest atoms: 8 Ge by 0.03 Å inwards on average; 12 Mn by under 0.01 Å. The Ta stays on the site, and as nearest neighbours has 8 Ge at 2.69 to 2.92 Å and 12 Mn at 3.25 Å. By the cell's stress and the host's bulk modulus, each atom of Ta would shrink the crystal by 2.1 Å³, or 15% of a mean atom's volume. The Ta has next to no moment.", "On Mn the Ta would change the volume by +11.2 Å³, has a moment of 0.19 μB, and has 4 Mn at 2.58 Å and 6 Ge at 2.59 to 2.73 Å. On Ge3 it would change the volume by +5.1 Å³, has a moment of 0.32 μB, and has 7 Ge at 2.57 to 3.05 Å, 6 Mn at 2.79 Å and 1 Hf at 2.97 Å. On Ge2 it would change the volume by +3.5 Å³, has a moment of 0.41 μB, and has 6 Mn at 2.59 Å and 3 Ge at 2.84 Å. On Ge1 it would change the volume by +8.7 Å³, has next to no moment, and has 6 Mn at 2.58 Å, 3 Ge at 2.77 Å and 3 Hf at 3.01 Å.", "No site between the atoms was calculated. Each cell was relaxed again after the Ta had been pushed 0.3 Å off its place, so that no symmetry could hold it. That gained no more than 0.02 eV. A lower form may still have been missed. Zero-point motion and the entropy of vibrations are left out."]}, "run_times": {"this_property": ["Choice of a supercell: 2 s on 16 vCPUs (AMD EPYC).", "r²SCAN single point (26 atoms, 576 k-points, spin-polarised): 2.2 min on 4 vCPUs (AMD EPYC 9R45).", "r²SCAN single point, 16 runs (spin-polarised): from 61 s (26 atoms, 576 k-points) to 8.5 min (104 atoms, 144 k-points) on 16 vCPUs (AMD EPYC), summing to 58 min.", "r²SCAN single point (104 atoms, 144 k-points, spin-polarised): 24 min on 32 vCPUs (Intel Xeon).", "r²SCAN relaxation in a fixed cell, 15 runs (104 atoms, 18 k-points, spin-polarised): from 2.5 min (4 steps) to 12 min (6 steps) on 16 vCPUs (AMD EPYC), summing to 89 min.", "Together these used 52 vCPU-hours.", "Its runs, timed or not, include those on the perfect crystal, but not any shared ones behind its elements' energies and its competing phases."]}}